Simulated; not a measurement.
{"formula": "CuPdSe3", "space_group": "P2_1/m", "property": "electric field gradients and quadrupole couplings", "method": {"name": "r²SCAN", "program": "dft", "known_error": "In our tests on 74 crystals, 83 quadrupole couplings of various elements lay typically 10% from the measured ones, and within 25% four times in five, though small ones can be far off."}, "notes": ["The gradients are for atoms at rest. Vzz is the tensor's principal value of largest size. A coupling is the size of eQVzz/h, for the isotope's tabulated quadrupole moment Q (Stone, IAEA, INDC(NDS)-0833, 2021). A site's number counts its element's sites in the structure's order."], "caution": "Some of these results are doubtful; see the notes after them.", "structure": {"cell": {"a": 4.98, "b": 3.802, "c": 11.266, "beta": 103.66}, "sites": [["Cu", "2e", 0.2215, 0.25, 0.091], ["Pd", "2e", 0.1221, 0.25, 0.6534], ["Se", "2e", 0.0459, 0.25, 0.8772], ["Se", "2e", 0.2065, 0.25, 0.4295], ["Se", "2e", 0.5538, 0.25, 0.278]], "relaxed_in": "r²SCAN", "starting_structure": "a calculated one from the Alexandria database"}, "values": {"sites": {"Cu": {"Vzz_1e21_V_per_m2": -1.74, "asymmetry": 0.68, "Vzz_axis": "towards a neighbouring Se", "isotope": "63Cu", "quadrupole_coupling_size_MHz": 9.23, "highest_NQR_line_MHz": 4.96}, "Pd": {"Vzz_1e21_V_per_m2": null}, "Se1": {"Vzz_1e21_V_per_m2": -19.1, "asymmetry": 0.69}, "Se2": {"Vzz_1e21_V_per_m2": 27.7, "asymmetry": 0.03}, "Se3": {"Vzz_1e21_V_per_m2": 17.9, "asymmetry": 0.43}}}, "ground_state": {"method": "r²SCAN", "program": "dft", "energy_above_hull_meV_per_atom": 88, "magnetic_order": "none"}, "notes_on_the_results": {"notes": ["In 10²¹ V/m², Vzz comes out as +0.85 (asymmetry 1.00) at Pd. That isn't given as a value, since it's what is left of large parts that cancel, on which our codes have disagreed.", "By Löwdin's projections, Cu's d orbitals hold 9.66 electrons, and dxy + dx²−y² − (dxz + dyz)/2 − dz² is +0.04, with z along the axis of Vzz. These counts move charge from anions to cations, so they compare only between sites with like neighbours, and to about 0.03 electron. A positive imbalance makes Vzz more positive, but uneven p orbitals, which aren't counted, often outweigh it.", "At Se1, Se2 and Se3, a coarser mesh of k-points may change the gradient by up to a quarter, or by 0.04 × 10²¹ V/m² where it is small.", "Where the asymmetry is near 1, Vzz's sign and axis say little."]}, "run_times": {"this_property": ["r²SCAN single point with electric field gradients, 2 runs (10 atoms): 40 s (2,028 k-points) and 50 s (936 k-points) on 16 vCPUs (Intel Xeon).", "r²SCAN single point (10 atoms, 432 k-points): 28 s on 16 vCPUs (Intel Xeon).", "Together these used 31 vCPU-minutes."]}}